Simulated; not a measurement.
{"film": "amorphous InGaZnO₄ of low density (5.53 g/cm³)", "defect": "an added O₂ molecule", "series": "O₂ molecules in amorphous InGaZnO₄ of low density (5.53 g/cm³), from site to site", "method": "Plane-wave PAW DFT in our DFT code, at the one k-point (¼, ¼, ¼) and at the film's own fixed lattice. r²SCAN found the structures, with the middle of a smooth cutoff at 330 eV in the searches and then at 540 eV. HSE06, DD-PBE0 and HISS are single points at those structures, at 510 eV. DD-PBE0 has 1/ε∞ = 0.292 of exact exchange, by the film's calculated ε∞, and HISS is a double range-separated hybrid. An even number of electrons was relaxed without spin, and then tested for a lower magnetic state in r²SCAN, but not in the hybrids. \"HSE06, relaxed\" is no single point, but has each structure converged again in HSE06. At each charge DFT relaxed starting structures about the site. Where a first round of those gave a form of the wanted sort, with an even number of electrons, a learned potential proposed more. The lowest form of that sort was taken, which needn't be the lowest in the cell. Where hops were searched, it then settled, step by step, into any lower minimum that it reaches with its charge kept, either over less than 0.2 eV or, if that minimum is no hop away, by a way no higher than its lowest hop. The film wasn't annealed about it. The two added O stay bonded: as a molecule at 0, a superoxide at −1 and a peroxide at −2. Unlike other even forms, the molecule was relaxed with spin, as a triplet, and has to keep at least 1.4 of its spin of 2 on its own atoms. Two separate added O may lie lower, and so may the charge −4, as two oxide ions. The first starts lay within about 3.5 Å of the chosen O, and were followed wherever they relaxed to. No dispersion correction was added, which would lower a molecule's energy in the film. Its turning and rattling are treated as harmonic vibrations, which is crude in a wide void. A formation energy has the Fermi level at the same method's conduction edge, counts O from ½O₂ at rest, and has Kumagai and Oba's correction for a charge's images. A level (q/q′) is the Fermi level at which those charges' lowest forms tie. Unless they say otherwise, levels are counted from the same method's conduction edge in the perfect cell, with its atoms at rest, so a positive one is in the band. The valence edge is that cell's highest filled level, and a level under it means that the holes would rather be in the band. Two charges' forms may lie at different places, and what is calculated from both then includes the energy of that move. The edges are from a 2×2×2 mesh through Γ. Electrons that spread over more than a quarter of the atoms are the band's, and give no value. Atoms' charges and spins, lengths and harmonic wavenumbers are r²SCAN's, the last with all but the defect's own atoms held. A free energy adds the ideal gases, those atoms' modes and an O₂'s spin states, less the chosen O's three modes for each O of the film that those atoms include or replace, and no other change in the film's vibrations or edges. To see whether the glass itself had relaxed, each of r²SCAN's forms was undone and relaxed, which can miss a gain. A form one hop away wasn't, and may include one. It's the end of a hop that was recorded, and others may end lower. In, Ga and Zn count as bonded to O, F or N within 2.65, 2.35 and 2.5 Å, and to Cl within 0.35 more. Two anions are bonded within 2.1 Å, or 2.3 with Cl. A metal's count of O leaves out an added O₂. Its bond to O is broken or made if it passes that length by 0.15 Å on both sides. Coordinates are in Å from the middle of the defect's anions, or from the O that has most of a lone hole, as are a form's distances to the chosen site and to other forms. The film's change leaves out any atom that is added or taken out, with its bonds.", "film's_making": "The film is modelled by 8 cubic, periodic and stoichiometric cells of 168 atoms, with no surface and no hydrogen of their own. A learned potential cooled each from a melt, at 10 K/ps from 1,900 to 700 K, in a swollen box that it then released, which left it less dense, with wider voids. r²SCAN relaxed the cells to zero pressure, though a cube keeps a shear stress of about 1 GPa, and aged them: it put a vacancy (neutral, and +2) or a proton at each O, or a hydride beside each metal atom, relaxed, undid that and relaxed again, and kept any form that was over 0.04 eV lower with no O–O or metal–metal bond. A wider search can still find lower ones. A sputtered or ALD film isn't made so, and its structure may differ.", "known_errors": "At 30 sites of ten such defects in three compositions, r²SCAN's search was repeated with up to twice the starts and other random shakes. Of their 55 forms, 51 kept their energy within 0.05 eV. The other four differed by 0.3 to 0.5 eV (20 to 35% of r²SCAN's mean gap), two each way, so a search can miss a lower form. In cells four times as large, relaxed again in r²SCAN at the lower cutoff and with no new search, 55 formation energies moved by 0.13 eV, and 39 levels by 0.12 (root mean squares; both about 9% of that gap). Those of charged added O, of two holes and of two trapped electrons moved by up to 0.5. At the same structures, 16 r²SCAN levels differed in VASP by 0.04 eV, and 47 formation energies by 0.08 (root mean squares; 3 and 6% of that gap). From each method's conduction edge, 27 two-electron levels of added O, and of N, F or Cl in an O's place, lay on average 0.60 eV higher in r²SCAN than in the RPA with G₀W₀'s edge, and 0.42 higher in HSE06 (20 and 14% of G₀W₀'s gap). DD-PBE0's and HISS's differed from the RPA's by 2 and 4% of it (root mean squares).", "lab_check": "No energy or level of this defect in an amorphous film was compared with a measurement, so those and their trends with composition are unchecked. We found no sound measured energy of a peroxide of In, Ga or Zn. In crystals, the enthalpies of making Li₂O₂, SrO₂ and BaO₂ from their metals' oxides and O₂ were compared with measured ones, at 298 K and with r²SCAN's harmonic modes. HSE06's were too high by 0.29 eV for each added O (a root mean square; 49% of their size), which misses our bar of 0.2 eV, DD-PBE0's by 49%, HISS's by 41% and r²SCAN's by 27%. HSE06's changes between metals were off by 17% of the measured changes, within our bar of 50%. HSE06's gap of amorphous InGaZnO₄ is 21% under measured ones, and DD-PBE0's and HISS's are 8 to 9% over.", "cell": {"atoms": "In24 Ga24 Zn24 O96", "side_Å": 13.19, "film's_density_g/cm³": 5.53}, "site": "cell 8, site 126, an O that was chosen beside its cell's widest void", "cell's_gap_eV": {"r²SCAN": 1.25, "HSE06": 2.37, "DD-PBE0": 3.49, "HISS": 3.29, "HSE06, relaxed": 2.42}, "calculated_static_permittivity_in_the_correction": 11.0, "charges": [{"charge": "0", "starting_structures": "28", "it_is": "a triplet O₂ molecule", "bonds": ["O–O at 1.219 Å"], "its_anions": [{"atom": "O", "its_metals_(and_how_many_O_each_has)": "none", "Bader_charge_e": 0.02, "spin": 0.98}, {"atom": "O", "its_metals_(and_how_many_O_each_has)": "Zn at 2.28 Å (4 O)", "Bader_charge_e": -0.14, "spin": 0.81}], "from_the_chosen_site_Å": 7.58, "film's_change": {"furthest_move": "Zn by 0.78 Å", "move_over_0.5_Å": "1 Zn", "bonds_made": "1 Zn–O"}, "atoms_within_3.5_Å_xyz": "O -0.19 0.51 0.28; O 0.19 -0.51 -0.27; Zn 1.19 -1.68 1.41; O 0.33 2.00 -1.66; Zn 0.52 0.45 -2.71; O -0.42 -1.28 2.55; O -2.38 -0.74 -1.72; O 2.71 -0.53 1.27; In -1.99 0.13 2.44; O -2.94 1.13 0.72; O -0.75 1.74 2.83", "its_own_atoms'_wavenumbers_cm⁻¹": [1479, 233, 203, 142, 122, 70], "formation_energy_eV": {"r²SCAN": 0.16, "HSE06": 0.59, "DD-PBE0": 0.58, "HISS": 0.54, "HSE06, relaxed": 0.57}, "to_add_for_a_free_energy_eV": {"against": "0.2 bar of O₂", "100 °C": 0.62, "250 °C": 0.85}}, {"charge": "−1", "starting_structures": "14", "it_is": "a superoxide ion", "bonds": ["O–O at 1.326 Å"], "its_anions": [{"atom": "O", "its_metals_(and_how_many_O_each_has)": "In at 2.41 Å (5 O)", "Bader_charge_e": -0.33, "spin": 0.53}, {"atom": "O", "its_metals_(and_how_many_O_each_has)": "Zn at 2.03 Å (4 O), Zn at 2.20 Å (3 O)", "Bader_charge_e": -0.45, "spin": 0.41}], "from_the_chosen_site_Å": 7.81, "film's_change": {"furthest_move": "Zn by 0.77 Å", "move_over_0.5_Å": "1 Zn", "bonds_made": "1 Zn–O"}, "atoms_within_3.5_Å_xyz": "O -0.51 0.37 0.20; O 0.51 -0.37 -0.20; Zn 1.44 -1.26 1.37; Zn 0.99 0.51 -2.16; O 0.71 2.25 -1.48; In -1.52 0.40 2.39; O 0.01 -0.98 2.78; O -2.26 -0.65 -1.80; Zn -0.85 -1.87 -2.47; O -2.78 1.49 0.88; In -3.36 -0.35 -0.08; O 3.12 -0.26 1.34; O -0.11 -3.18 -1.30; O -2.75 -1.19 1.75", "its_own_atoms'_wavenumbers_cm⁻¹": [1176, 441, 289, 210, 205, 146], "highest_filled_Kohn–Sham_level,_where_it's_over_the_valence_edge_and_lies_at_the_defect,_from_the_conduction_edge_eV": {"r²SCAN": -0.58, "HSE06": -1.81, "DD-PBE0": -2.95, "HISS": -2.83, "HSE06, relaxed": -1.71}, "formation_energy_eV": {"r²SCAN": -0.31, "HSE06": -0.2, "DD-PBE0": -0.7, "HISS": -0.77, "HSE06, relaxed": -0.24}, "of_which_the_images'_correction_in_r²SCAN_eV": 0.12, "to_add_for_a_free_energy_eV": {"against": "0.2 bar of O₂", "100 °C": 0.7}}, {"charge": "−2", "starting_structures": "40", "it_is": "a peroxide ion", "bonds": ["O–O at 1.478 Å"], "its_anions": [{"atom": "O", "its_metals_(and_how_many_O_each_has)": "Ga at 1.93 Å (4 O), In at 2.22 Å (5 O)", "Bader_charge_e": -0.76}, {"atom": "O", "its_metals_(and_how_many_O_each_has)": "Zn at 2.07 Å (4 O), In at 2.20 Å (5 O)", "Bader_charge_e": -0.66}], "from_the_chosen_site_Å": 3.45, "film's_change": {"furthest_move": "O by 0.82 Å", "move_over_0.5_Å": "2 O", "bonds_made": "1 Zn–O"}, "atoms_within_3.5_Å_xyz": "O -0.58 -0.27 0.36; O 0.58 0.27 -0.36; Zn 1.30 -1.50 -1.15; In 0.79 1.96 1.03; Ga -0.23 -1.66 1.66; O 1.48 -1.92 0.90; In -2.30 1.05 0.86; O -1.00 2.58 0.02; O 1.61 0.74 2.51; O -2.41 -0.92 1.82; O -1.04 1.76 2.55; O 2.09 -0.25 -2.59; O -0.04 -2.48 -2.23; Zn 2.80 -0.64 1.79; Zn -1.10 -3.12 -0.81", "its_own_atoms'_wavenumbers_cm⁻¹": [881, 562, 442, 322, 272, 214], "highest_filled_Kohn–Sham_level,_where_it's_over_the_valence_edge_and_lies_at_the_defect,_from_the_conduction_edge_eV": {"HSE06, relaxed": -1.8}, "formation_energy_eV": {"r²SCAN": -0.38, "HSE06": -0.33, "DD-PBE0": -1.28, "HISS": -1.22, "HSE06, relaxed": -0.41}, "of_which_the_images'_correction_in_r²SCAN_eV": 0.5, "to_add_for_a_free_energy_eV": {"against": "0.2 bar of O₂", "100 °C": 0.77}}], "between_the_charges'_forms_in_r²SCAN_Å": {"0 and −1": 0.5, "0 and −2": 6.0, "−1 and −2": 5.6}, "levels_from_the_conduction_edge_eV": {"(0/−2)": {"r²SCAN": -0.27, "HSE06": -0.46, "DD-PBE0": -0.93, "HISS": -0.88, "HSE06, relaxed": -0.49}, "(0/−1)": {"r²SCAN": -0.46, "HSE06": -0.79, "DD-PBE0": -1.28, "HISS": -1.31, "HSE06, relaxed": -0.82}, "(−1/−2)": {"r²SCAN": -0.07, "HSE06": -0.13, "DD-PBE0": -0.58, "HISS": -0.45, "HSE06, relaxed": -0.17}}, "correlation_energy_U,_the_second_electron's_level_less_the_first's_eV": {"r²SCAN": 0.39, "HSE06": 0.66, "DD-PBE0": 0.7, "HISS": 0.86, "HSE06, relaxed": 0.64}, "stablest_of_these_charges_at_the_conduction_edge,_before_any_hop": {"r²SCAN": "−2", "HSE06": "−2", "DD-PBE0": "−2", "HISS": "−2", "HSE06, relaxed": "−2"}, "those_methods_agree_on_it": true, "note_on_the_runs": "A run of rough relaxations has up to four, with the time of all and the steps of the longest.", "run_times": ["rough r²SCAN relaxations of a search, in our DFT code, 8 runs (168 to 170 atoms): 42 to 2,666 s each on 8 vCPUs (AMD EPYC, Intel Xeon).", "rough r²SCAN relaxations of a search, in our DFT code, 27 runs (168 to 170 atoms): 67 to 2,479 s each on 4 vCPUs (AMD EPYC, Intel Xeon).", "relaxations with a learned potential, and not DFT, 2 runs (170 atoms): 7 to 8 s each on one shared H100.", "r²SCAN relaxation and single point, in our DFT code (170 atoms): 1,567 s on 16 vCPUs (Intel Xeon).", "single points in HSE06, DD-PBE0, HISS, with the search for lower states, in our DFT code, 3 runs (170 atoms): 60 to 273 s each on one H100.", "HSE06 relaxation and single point, in our DFT code, 3 runs (170 atoms): 24 to 91 s each on one H100.", "r²SCAN force constants by finite differences, in our DFT code, 4 runs (168 to 170 atoms): 422 to 1,359 s each on 8 vCPUs (AMD EPYC, Intel Xeon).", "r²SCAN relaxation and single point, in our DFT code, 5 runs (168 to 170 atoms): 220 to 613 s each on 8 vCPUs (AMD EPYC, Intel Xeon).", "the molecule O₂ in each method, in our DFT code (2 atoms): 229 s on 8 vCPUs (AMD EPYC).", "single points in HSE06, DD-PBE0, HISS, with the search for lower states, in our DFT code (168 atoms): 68 s on one H200.", "HSE06 relaxation and single point, in our DFT code (168 atoms): 33 s on one H200.", "single points in r²SCAN, HSE06, DD-PBE0, HISS, with the search for lower states, in our DFT code (168 atoms): 132 s on one H200.", "single points in HSE06, with the search for lower states, in our DFT code (168 atoms): 52 s on one H200."]}